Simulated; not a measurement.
{"formula": "PbS", "space_group": "Fm-3m", "property": "the electronic permittivity and Born charges in a chosen functional, on the same structure", "method": {"name": "the electrons' response, starting from the crystal as relaxed in r²SCAN+rVV10", "program": "our DFT code", "settings": {"functional": "pbesol"}, "run_in": "PBEsol", "as_run": ["Our DFT code calculated the response to a field by perturbation theory in PBEsol, on the structure from r²SCAN+rVV10."], "by_quantity": ["birefringence: PBEsol, on the structure from r²SCAN+rVV10, of the electrons alone, at long wavelengths; in size", "electronic permittivity: PBEsol, on the structure from r²SCAN+rVV10", "refractive index: PBEsol, on the structure from r²SCAN+rVV10, of the electrons alone, at long wavelengths"], "in_general": "Perturbation theory in the chosen functional, with no U, gives the electrons' response to a uniform field, with local fields and exchange and correlation. The structure and magnetic order stay the ground state's, so a difference between functionals is the electrons' alone. Against about 20 crystals' measurements, the mean permittivity in PBEsol was typically 10% high, in r²SCAN 4% high and in HSE06 2% off, more at narrow gaps. Our DFT code, or in a repeat VASP, gives the permittivity and the Born charges, and our own scripts impose the crystal's symmetry and the charges' sum rule, and take square roots for the indices."}, "notes": ["Our DFT code calculated the response to a field by perturbation theory in PBEsol, on the structure from r²SCAN+rVV10."], "structure": {"cell": {"a": 5.941}, "sites": [["Pb", "4a", 0, 0, 0], ["S", "4b", 0.5, 0.5, 0.5]], "relaxed_in": "r²SCAN+rVV10", "starting_structure": "a measured one from the Crystallography Open Database"}, "values": {"electronic_permittivity_in_PBEsol": 18.68, "refractive_index_in_PBEsol": 4.322, "birefringence_in_PBEsol": 0}, "notes_on_the_results": {"notes": ["Electronic permittivity ε∞, with the ions held: 18.68. Well below the gap and above the vibrations, the mean gives a refractive index of 4.322.", "Born charges in e, as means over directions: Pb +4.43, S −4.43."]}, "run_times": {"this_calculation": ["Our DFT code, PBEsol single point (2 atoms, 9×9×9 k-mesh): 1 s on 4 vCPUs (Intel Xeon).", "Our DFT code, PBEsol DFPT permittivity and Born charges with their ground state (2 atoms, 9×9×9 k-mesh, 12×12×12 non-uniform k-mesh for the field's response in a reduced basis): 17 s on 4 vCPUs (Intel Xeon).", "Together these used 72 vCPU-seconds."]}}